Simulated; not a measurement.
{"formula": "ZnMnP2O7", "space_group": "P2_1/c", "property": "lattice thermal conductivity", "of": {"temperature_K": 600}, "method": {"name": "the phonons' Boltzmann equation with three-phonon, four-phonon and isotope scattering but none by spins, and wave-like tunnelling between branches, on forces from r²SCAN+U", "program": "The DFT code, phono3py 4.13 and FourPhonon 1.3, with our own scripts for the force constants", "known_error": "In our test of r²SCAN near 300 K on 7 crystals with such strongly damped phonons, it was typically a factor of 1.4 from the measured value, and mostly too low. None of those was a metal or a magnet, or held hydrogen."}, "notes": ["The crystal is taken as perfectly ordered, and any mixing of its elements on one kind of site, as in a solid solution, would usually lower the conductivity, and greatly if their masses differ widely.", "The conductivity is a mean over directions, for the perfect lattice as it is at 0 K, whether or not that survives to this temperature.", "The force constants were fitted to the forces in 70 randomly displaced supercells, with Born charges found by perturbation theory with PBEsol+U, on the crystal as relaxed in that, with a U of 3.9 eV on Mn.", "The forces are those of the antiferromagnetic state that was calculated, at 0 K. Heat that the spins carry is left out, and so is their scattering of phonons. That scattering would lower the lattice's part, above all where the spins are disordered. In our test at 300 K, MnF₂, MnO and MnTe, and NiO and Fe₂O₃ with a U, came out at 0.7 to 1.4 times their measured conductivities, but Cr₂O₃ at 3.4 times.", "The strongest bonds set the cubic forces' share, which says little of a loosely held atom.", "The carriers' medians are weighted by the heat that each mode carries, and that of the free path needn't be the product of the other two. These medians follow whichever modes still carry the heat, so more scattering can raise them.", "Branches are counted from the lowest at each wavevector.", "The phonons' mesh has 125 wavevectors, and a listed mode's share of the heat is that of all its equivalent wavevectors together. The modes nearest Γ also stand for the longer waves that the mesh misses, so their shares, and those of the lowest frequencies, depend on the mesh. The four-phonon rates are sampled at random, so the lifetime and share of a mode that is scattered mostly that way can be far off.", "Tunnelling between branches is in the conductivity, and is left out of the shares of the heat and of the medians.", "An element's sites are numbered in the order in which the structure lists them.", "The heat capacity and the diffusivity too are the vibrations' alone.", "Wavevectors q are in the reciprocal axes of the conventional cell.", "The remaining notes are on the crystal's structure and ground state.", "In our tests on oxides of divalent Mn or Ni, the gap in r²SCAN with a U was mostly too narrow, by up to 1.8 eV.", "r²SCAN+U can choose the wrong magnetic order, or give one to a crystal that really has none."], "caution": "Some of these results are doubtful; see the notes after them.", "values": {"conductivity_W_per_m_K": 1.9, "conductivity_by_axis_W_per_m_K": {"a": 2.1, "b": 1.8, "c": 1.9}, "principal_conductivities_W_per_m_K": [1.6, 1.8, 2.1], "isotopically_pure_conductivity_W_per_m_K": 1.9, "conductivity_in_100_nm_grains_W_per_m_K": 1.7, "conductivity_by_axis_within_one_100_nm_grain_W_per_m_K": {"a": 1.9, "b": 1.7, "c": 1.7}, "frequency_below_which_heat_is_carried_in_100_nm_grains_cm-1": {"50%": 64, "90%": 350}, "percent_of_heat_by_the_lowest_three_branches_in_100_nm_grains": 61, "lattice_thermal_diffusivity_mm2_per_s": 0.59, "isochoric_heat_capacity_MJ_per_m3_K": 3.15, "heat_carriers": {"median_free_path_nm": 10, "median_speed_km_per_s": 3.3, "median_lifetime_ps": 2.8, "percent_of_heat_capacity_that_carries_half_the_heat": 0.39}, "frequency_below_which_heat_is_carried_cm-1": {"50%": 57, "90%": 264}, "percent_of_heat_by_frequency_cm-1": {"0 to 100": 75, "100 to 200": 12, "200 to 300": 3, "300 to 400": 1, "400 to 500": 0, "500 to 600": 3, "over 600": 5}, "percent_of_heat_by_branch": {"1": 31, "2": 25, "3": 10, "4": 5, "5": 1, "6": 1, "7 to 132": 26}, "modes_that_carry_the_most_heat": [{"branch": 2, "at": "q = (0, 0, 1/5)", "equivalent_wavevectors": 2, "frequency_cm-1": 30, "speed_km_per_s": 4.3, "lifetime_ps": 14, "percent_of_heat": 5.3}, {"branch": 1, "at": "q = (1/5, 0, −1/5)", "equivalent_wavevectors": 2, "frequency_cm-1": 33, "speed_km_per_s": 3.1, "lifetime_ps": 19, "percent_of_heat": 4.6}, {"branch": 1, "at": "q = (1/5, 1/5, 0)", "equivalent_wavevectors": 4, "frequency_cm-1": 46, "speed_km_per_s": 3.3, "lifetime_ps": 9.0, "percent_of_heat": 4.1}, {"branch": 1, "at": "q = (0, 0, 1/5)", "equivalent_wavevectors": 2, "frequency_cm-1": 27, "speed_km_per_s": 3.5, "lifetime_ps": 14, "percent_of_heat": 3.6}, {"branch": 3, "at": "q = (0, 1/5, 0)", "equivalent_wavevectors": 2, "frequency_cm-1": 57, "speed_km_per_s": 6.7, "lifetime_ps": 3.7, "percent_of_heat": 3.5}, {"branch": 2, "at": "q = (1/5, 1/5, −1/5)", "equivalent_wavevectors": 4, "frequency_cm-1": 48, "speed_km_per_s": 3.5, "lifetime_ps": 6.9, "percent_of_heat": 3.4}, {"branch": 4, "at": "q = (1/5, 0, −1/5)", "equivalent_wavevectors": 2, "frequency_cm-1": 78, "speed_km_per_s": 7.0, "lifetime_ps": 2.3, "percent_of_heat": 2.9}, {"branch": 1, "at": "q = (0, 1/5, 1/5)", "equivalent_wavevectors": 4, "frequency_cm-1": 36, "speed_km_per_s": 3.4, "lifetime_ps": 6.6, "percent_of_heat": 2.8}], "heat_capacity_weighted_anharmonic_linewidth_percent_of_frequency": 5.8, "cubic_forces_at_classical_thermal_displacements_percent_of_harmonic": 19, "four_phonon_percent_of_heat_carrying_phonons_scattering": 24, "tunnelling_percent_of_conductivity": 44}, "structure": {"cell": {"a": 7.05, "b": 8.489, "c": 9.085, "beta": 112.68}, "sites": [["Zn", "4e", 0.1975, 0.0603, 0.3154], ["Mn", "4e", 0.2637, 0.068, 0.8946], ["P", "4e", 0.0315, 0.7199, 0.9682], ["P", "4e", 0.4356, 0.7362, 0.2549], ["O", "4e", 0.0115, 0.0887, 0.6547], ["O", "4e", 0.0445, 0.6182, 0.3985], ["O", "4e", 0.1235, 0.2248, 0.4519], ["O", "4e", 0.2494, 0.6728, 0.0983], ["O", "4e", 0.3817, 0.24, 0.296], ["O", "4e", 0.3809, 0.6047, 0.7987], ["O", "4e", 0.466, 0.61, 0.3813]], "relaxed_in": "r²SCAN+U (U = 1.7 eV on Mn)", "starting_structure": "a calculated one from the Materials Project"}, "ground_state": {"method": "r²SCAN+U", "program": "dft", "energy_above_hull_meV_per_atom": 0, "magnetic_order": "antiferromagnetic"}, "notes_on_the_results": {"notes": ["The direction of the lowest principal value lies 24° from the normal to a and b.", "The conductivity would be 22% higher without four-phonon scattering, and unchanged in the relaxation-time approximation.", "Our own correction for the longest sound waves, which phono3py's mesh samples poorly, gives 11% of the conductivity.", "The grains' walls are taken to scatter every phonon. The conductivity in grains includes 0.81 W/(m K) of tunnelling, which was calculated again with the walls' scattering added to the modes' widths. The values by axis within one grain include tunnelling.", "Tunnelling isn't calculated again for the mean values without four-phonon scattering and with one isotope of each element, but is held at 0.81 W/(m K).", "By the fitted force constants, the lowest optical mode at Γ is 66 cm⁻¹, with 50% of its kinetic energy on O (24% on O6 and 15% on O4), 21% on Zn, 15% on P (12% on P2) and 14% on Mn; and the lowest mode of the waves that double the cell, at q = (0, 1/2, 0), is 56 cm⁻¹, with 41% of its kinetic energy on O (11% on O6), 20% on P (11% on P2), 20% on Mn and 19% on Zn. A mode can be low because its atoms are heavy, so these shares needn't show which atom is held most loosely.", "At 600 K its phonons are strongly damped. Heat then also shifts their frequencies, which is left out, and can change the value by a third or more.", "A separate calculation of its harmonic spectrum, by frozen waves, found no imaginary mode at its own wavevectors."]}, "run_times": {"this_property": ["Drawing of randomly displaced supercells: 10 s on 4 vCPUs (AMD EPYC).", "r²SCAN+U single point, 74 runs (spin-polarised): from 12 s (132 atoms, 2 k-points) to 4.0 min (220 atoms, 4 k-points) on 16 vCPUs, summing to 74 min.", "PBEsol+U single point, 2 runs (44 atoms, spin-polarised): 17 s (72 k-points) and 23 s (24 k-points) on 16 vCPUs.", "PBEsol+U relaxation (44 atoms, 24 k-points, spin-polarised, 6 steps): 16 s on 16 vCPUs (AMD EPYC).", "PBEsol+U single point with band energies, 2 runs (44 atoms, 72 k-points, spin-polarised): 84 s (bands at 33 k-points) and 1.9 min (bands at 107 k-points) on 16 vCPUs (Intel Xeon).", "PBEsol+U DFPT permittivity and Born charges with their ground state (44 atoms, 24 k-points, further k-points of its own for the field's response, spin-polarised): 4.6 min on 16 vCPUs (Intel Xeon).", "phono3py and FourPhonon, phonon Boltzmann transport with three-phonon scattering and randomly sampled four-phonon processes, after a fit of force constants to given forces (44 atoms, 125 three-phonon q-points): 18 min on 16 vCPUs (Intel Xeon).", "Together these used 27 vCPU-hours."]}}